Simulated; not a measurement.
{"material": "amorphous SiO₂/largely crystalline HfO₂ with an oxide layer of 75% Ge and 25% Th", "family": "dipole layers between amorphous silica and largely crystalline hafnia", "design": {"dopant": "Ge", "codopant": "Th", "share": 25}, "added_cations_1e14_per_cm2": {"Ge": 5.44, "Th": 1.81}, "method": "Learned potentials made this structure. NEP89 quenched the two films, and PET-MAD relaxed them, and then, with every mass set to 25 u, melted the middle of the stack at 5000 K, held it at 3200 K for 4.5 ps, cooled it to 1400 K in 9 ps and then to 100 K, and relaxed it. r²SCAN at 500 eV (PAW, Γ point, dipole correction) then relaxed it for up to 12 steps, towards 0.12 eV/Å. Atoms tagged 0 stayed where the potentials put them, and those tagged 2 moved as one body. The undoped stacks' and crystalline oxides' values were calculated beforehand in the DFT code, with the same PAW files. A threshold shift is the vacuum step of a blank, which is the same stack with a layer of HfO₂, less this stack's.", "check_against_measurements": "This method missed its check: for six elements, differences between mean shifts were 0.32 V off, where 0.25 was allowed and predicting no change gives 0.44. That supports a large change's direction, and not its size. The other quantities are unchecked. No measured shift was compared for Ge. No measured shift was compared for Th.", "limits": "There is no silicon channel, gate metal or fixed charge, and the layer was put at the interface by hand. The potentials have no explicit long-range electrostatics. PET-MAD's energies favour large dipoles more than r²SCAN's do, so it probably exaggerates differences between layers. The slab's free faces can set its gap. The melt's height is fixed by an assumed volume for each oxide, which the added thickness mostly repeats.", "note": "This is one small glass. Its step scatters from glass to glass by 0.6 to 1.2 V, depending on the layer, so only the mean of many is a prediction. A state's shares are as the DFT code divides it among the atoms, and another division would give other shares.", "zero_of_the_shifts": "The blank only adds HfO₂ to HfO₂, which should shift nothing, yet its vacuum step lies 0.26 ± 0.05 V from that of the stack with no layer, for an unknown cause. So the zero of these shifts is unsure by about that much, and those from the blank were mostly more negative than the measured ones. This layer's mean shift is negative from the blank and positive from the stack with no layer, so the calculation doesn't show which way it moves a threshold.", "threshold_shift_of_all_cells_V": {"mean": -0.106, "standard_error": 0.07, "cells": 124, "mean_from_the_stack_with_no_layer": 0.166}, "r2SCAN": {"vacuum_step_hafnia_less_silica_eV": -1.317, "slab_gap_eV": 4.08, "highest_filled_state_shares": {"O": 0.95, "Si": 0.0, "Hf": 0.05, "Ge": 0.0, "Th": 0.0}, "lowest_empty_state_shares": {"O": 0.55, "Si": 0.02, "Hf": 0.2, "Ge": 0.2, "Th": 0.03}, "threshold_shift_V": -0.343, "largest_force_left_eV_per_angstrom": 0.388, "dopants": {"Ge": {"effective_coordination_number": 3.94, "oxygen_bond_angstrom": 1.753, "share_of_its_oxygens_on_Si": 0.19, "share_of_its_oxygens_on_Hf": 0.67}, "Th": {"effective_coordination_number": 4.49, "oxygen_bond_angstrom": 2.257, "share_of_its_oxygens_on_Si": 0.33, "share_of_its_oxygens_on_Hf": 0.33}}, "Si_O_Si_bridges": 43, "oxygens_on_one_Si": 10, "O_O_bonds": 0}, "structure_from_the_learned_potentials": {"cell_angstrom": [10.5, 10.5, 29.0], "elements": "O O O O O O Si O O O O Si O Si O O O O O O Si Si O O O Si O O Si Si O O Si O O O Si Si O O O Si O Si O Si O O O O O Si Si Si O O Si Si O Si O Si O Si O O O Si O O O Si O Hf Hf O O Hf O Hf Hf O O Hf O O Hf O O O O O Hf Hf Hf O O O O O O Hf O Hf O O O Hf O Hf O Hf Hf Hf O O Hf O O O O O O Hf O O O O O O O O Hf O O O Hf Hf O O Hf Hf O O O Ge O Ge O O O O Ge O Ge O O O O Th O Ge O O O O Th Ge", "tags": "011100101001001010101011100101000010110010110100011001110010010011011101122211221122222221111111222122221222111221111121211112221121122121222111111111111111111111111111", "positions_angstrom": [[5.513, 0.102, 5.498], [9.507, 0.946, 9.862], [0.889, 6.013, 12.905], [6.703, 7.314, 10.273], [1.048, 9.253, 6.261], [4.401, 6.578, 8.386], [4.33, 3.559, 9.619], [0.268, 1.223, 5.457], [5.874, 0.864, 12.59], [9.171, 1.807, 7.443], [7.974, 6.078, 5.328], [6.46, 0.521, 16.182], [6.774, 4.021, 6.307], [9.333, 6.546, 8.07], [8.362, 0.34, 12.314], [2.059, 8.61, 8.575], [8.691, 9.139, 10.337], [5.366, 3.629, 8.388], [9.225, 6.6, 9.66], [2.837, 3.448, 8.948], [5.282, 7.599, 9.368], [8.251, 4.642, 6.107], [4.43, 4.861, 10.629], [7.485, 5.38, 12.747], [5.384, 3.634, 12.974], [6.03, 10.327, 8.512], [4.247, 4.987, 6.344], [6.376, 0.363, 10.005], [10.263, 1.562, 8.595], [2.508, 8.576, 10.158], [8.074, 7.434, 7.516], [4.642, 2.486, 6.089], [9.298, 1.867, 5.823], [9.106, 3.44, 5.385], [0.308, 10.366, 11.776], [2.879, 0.58, 5.997], [7.109, 10.413, 13.258], [1.298, 4.504, 12.559], [4.71, 0.629, 7.971], [7.489, 8.835, 5.402], [2.505, 0.866, 13.106], [4.408, 0.924, 6.381], [1.357, 7.79, 11.045], [1.797, 0.564, 11.701], [7.22, 0.104, 7.458], [6.027, 1.544, 11.067], [5.75, 8.758, 8.275], [9.016, 5.047, 7.496], [2.831, 7.26, 6.441], [1.69, 1.936, 10.854], [2.648, 10.065, 10.746], [1.318, 0.357, 6.377], [1.547, 7.996, 7.168], [1.534, 3.234, 9.924], [2.87, 4.221, 13.03], [1.32, 4.473, 10.935], [7.268, 7.373, 6.082], [4.265, 6.544, 6.764], [6.784, 8.847, 13.102], [5.257, 3.793, 6.776], [1.049, 0.831, 7.914], [8.344, 7.581, 10.607], [5.643, 7.14, 6.122], [7.098, 10.354, 5.846], [4.656, 2.26, 10.572], [4.052, 8.025, 10.354], [0.276, 7.023, 7.45], [9.345, 10.43, 11.093], [7.18, 2.71, 11.186], [0.252, 3.057, 8.999], [8.124, 0.929, 5.185], [0.384, 7.417, 12.312], [7.446, 2.323, 19.3], [0.305, 1.79, 23.385], [0.305, 7.045, 23.383], [5.558, 2.943, 23.806], [9.367, 8.526, 15.848], [5.516, 3.427, 17.537], [9.059, 8.194, 23.808], [9.056, 9.63, 22.279], [0.379, 0.507, 19.577], [6.754, 4.945, 17.873], [2.05, 8.192, 23.809], [7.305, 7.046, 23.388], [7.305, 0.541, 21.798], [3.804, 0.54, 21.796], [2.055, 4.379, 22.286], [5.556, 8.194, 23.815], [9.056, 5.752, 23.756], [9.004, 0.535, 18.083], [2.124, 1.757, 20.052], [3.725, 7.09, 17.862], [5.482, 8.199, 17.939], [2.204, 8.408, 18.229], [7.357, 0.394, 19.665], [1.648, 9.767, 15.856], [7.309, 3.267, 21.992], [3.805, 5.792, 21.801], [0.308, 5.783, 21.803], [0.308, 9.207, 18.332], [0.307, 3.258, 21.994], [3.805, 7.043, 23.387], [5.552, 0.503, 23.753], [2.054, 9.628, 22.278], [4.769, 6.424, 13.157], [0.305, 8.507, 21.985], [2.058, 5.75, 23.758], [5.557, 4.383, 22.282], [0.96, 4.696, 17.818], [3.717, 0.481, 19.665], [10.232, 2.463, 19.298], [5.555, 9.631, 22.284], [9.059, 4.381, 22.285], [7.109, 5.819, 19.594], [5.412, 7.102, 19.686], [5.507, 4.624, 20.188], [2.253, 3.031, 18.493], [2.088, 9.711, 20.046], [2.053, 2.94, 23.814], [6.813, 1.937, 16.854], [3.806, 3.266, 21.997], [8.984, 4.983, 20.114], [2.026, 4.447, 20.126], [3.803, 5.827, 19.574], [9.028, 9.883, 20.186], [9.054, 0.5, 23.752], [3.806, 8.514, 21.998], [0.305, 0.533, 21.8], [3.734, 4.407, 18.154], [5.58, 10.102, 20.097], [7.304, 5.793, 21.804], [2.339, 2.348, 15.895], [8.946, 8.834, 17.778], [9.056, 2.942, 23.811], [5.553, 5.752, 23.756], [9.245, 7.379, 12.016], [7.306, 1.797, 23.381], [0.349, 5.599, 19.662], [7.304, 8.514, 21.997], [2.054, 0.498, 23.75], [3.804, 1.793, 23.382], [9.635, 3.229, 14.906], [1.409, 1.098, 17.835], [3.871, 9.58, 18.15], [10.266, 1.364, 15.31], [7.155, 3.702, 12.652], [1.298, 7.242, 16.322], [4.352, 4.964, 12.38], [4.951, 0.496, 15.616], [7.958, 2.929, 13.965], [4.182, 1.997, 18.468], [1.884, 6.988, 19.614], [0.164, 5.857, 16.738], [9.866, 6.707, 18.089], [1.243, 0.989, 16.092], [7.518, 7.75, 18.662], [0.628, 8.424, 13.577], [4.897, 3.565, 15.716], [5.993, 7.56, 16.111], [6.682, 6.956, 14.183], [0.385, 3.466, 13.337], [0.537, 8.512, 15.286], [9.156, 3.408, 16.881], [6.779, 9.925, 17.45], [7.369, 0.204, 14.839], [9.931, 5.292, 15.308], [3.993, 2.083, 14.35], [8.851, 2.37, 18.181]]}, "structure_after_r2SCAN": {"cell_angstrom": [10.5, 10.5, 29.0], "elements": "O O O O O O Si O O O O Si O Si O O O O O O Si Si O O O Si O O Si Si O O Si O O O Si Si O O O Si O Si O Si O O O O O Si Si Si O O Si Si O Si O Si O Si O O O Si O O O Si O Hf Hf O O Hf O Hf Hf O O Hf O O Hf O O O O O Hf Hf Hf O O O O O O Hf O Hf O O O Hf O Hf O Hf Hf Hf O O Hf O O O O O O Hf O O O O O O O O Hf O O O Hf Hf O O Hf Hf O O O Ge O Ge O O O O Ge O Ge O O O O Th O Ge O O O O Th Ge", "tags": "011100101001001010101011100101000010110010110100011001110010010011011101122211221122222221111111222122221222111221111121211112221121122121222111111111111111111111111111", "positions_angstrom": [[5.513, 0.102, 5.498], [9.442, 0.938, 9.808], [0.816, 6.0, 12.856], [6.662, 7.282, 10.242], [1.048, 9.253, 6.261], [4.401, 6.578, 8.386], [4.324, 3.557, 9.611], [0.268, 1.223, 5.457], [5.809, 0.856, 12.526], [9.171, 1.807, 7.443], [7.974, 6.078, 5.328], [6.27, 0.371, 16.054], [6.774, 4.021, 6.307], [9.333, 6.546, 8.07], [8.304, 0.337, 12.246], [2.059, 8.61, 8.575], [8.646, 9.103, 10.281], [5.366, 3.629, 8.388], [9.204, 6.579, 9.653], [2.837, 3.448, 8.948], [5.259, 7.605, 9.361], [8.251, 4.642, 6.107], [4.44, 4.857, 10.61], [7.532, 5.308, 12.472], [5.383, 3.591, 12.869], [6.03, 10.327, 8.512], [4.247, 4.987, 6.344], [6.34, 0.29, 10.015], [10.263, 1.562, 8.595], [2.488, 8.549, 10.151], [8.074, 7.434, 7.516], [4.642, 2.486, 6.089], [9.298, 1.867, 5.823], [9.106, 3.44, 5.385], [0.234, 10.353, 11.681], [2.879, 0.58, 5.997], [7.05, 10.413, 13.185], [1.328, 4.519, 12.52], [4.71, 0.629, 7.971], [7.489, 8.835, 5.402], [2.314, 0.797, 13.146], [4.408, 0.924, 6.381], [1.296, 7.715, 10.93], [1.715, 0.526, 11.686], [7.22, 0.104, 7.458], [5.963, 1.513, 11.002], [5.75, 8.758, 8.275], [9.016, 5.047, 7.496], [2.831, 7.26, 6.441], [1.699, 1.916, 10.851], [2.611, 10.014, 10.794], [1.318, 0.357, 6.377], [1.547, 7.996, 7.168], [1.544, 3.216, 9.918], [2.894, 4.304, 13.012], [1.349, 4.476, 10.902], [7.268, 7.373, 6.082], [4.265, 6.544, 6.764], [6.781, 8.846, 13.044], [5.257, 3.793, 6.776], [1.049, 0.831, 7.914], [8.279, 7.553, 10.565], [5.643, 7.14, 6.122], [7.098, 10.354, 5.846], [4.584, 2.218, 10.529], [4.031, 8.011, 10.354], [0.276, 7.023, 7.45], [9.27, 10.413, 11.024], [7.12, 2.662, 10.987], [0.246, 3.048, 9.016], [8.124, 0.929, 5.185], [0.31, 7.363, 12.179], [7.613, 2.235, 19.24], [0.004, 1.51, 22.944], [0.004, 6.765, 22.942], [5.257, 2.663, 23.366], [9.085, 8.32, 15.515], [5.269, 3.342, 17.467], [8.758, 7.914, 23.367], [8.755, 9.35, 21.838], [0.167, 0.278, 19.18], [6.596, 4.812, 17.486], [1.749, 7.912, 23.368], [7.004, 6.766, 22.947], [7.004, 0.261, 21.358], [3.503, 0.26, 21.356], [1.754, 4.099, 21.846], [5.255, 7.914, 23.375], [8.755, 5.472, 23.316], [8.885, 0.433, 17.735], [1.848, 1.522, 19.748], [3.506, 6.91, 17.467], [5.255, 7.997, 17.676], [1.969, 8.25, 17.777], [7.111, 0.309, 19.212], [1.491, 9.513, 15.651], [7.008, 2.987, 21.551], [3.504, 5.512, 21.36], [0.007, 5.503, 21.363], [0.045, 8.983, 17.945], [0.006, 2.978, 21.553], [3.504, 6.763, 22.947], [5.251, 0.223, 23.312], [1.753, 9.348, 21.837], [4.956, 6.388, 13.144], [0.004, 8.227, 21.544], [1.757, 5.47, 23.317], [5.256, 4.103, 21.841], [0.67, 4.53, 17.362], [3.433, 0.264, 19.248], [10.314, 2.341, 18.677], [5.254, 9.351, 21.843], [8.758, 4.101, 21.845], [6.876, 5.622, 19.223], [5.116, 6.844, 19.372], [5.233, 4.309, 19.672], [1.959, 2.788, 18.125], [1.814, 9.449, 19.645], [1.752, 2.66, 23.374], [6.499, 1.636, 17.069], [3.505, 2.986, 21.556], [8.733, 4.739, 19.693], [1.741, 4.242, 19.709], [3.468, 5.642, 19.149], [8.687, 9.613, 19.709], [8.753, 0.22, 23.311], [3.505, 8.234, 21.558], [0.004, 0.253, 21.359], [3.403, 4.24, 17.736], [5.332, 9.906, 19.657], [7.003, 5.513, 21.363], [2.194, 2.225, 15.797], [8.661, 8.581, 17.526], [8.755, 2.662, 23.371], [5.252, 5.472, 23.315], [9.155, 7.338, 11.978], [7.005, 1.517, 22.94], [0.082, 5.385, 19.236], [7.003, 8.234, 21.556], [1.753, 0.218, 23.309], [3.503, 1.513, 22.942], [9.545, 3.064, 14.658], [1.464, 0.683, 17.573], [3.661, 9.374, 17.737], [10.2, 1.209, 15.118], [7.126, 3.661, 12.431], [1.026, 7.036, 15.969], [4.406, 4.991, 12.363], [4.804, 0.358, 15.412], [7.926, 2.777, 13.67], [3.963, 1.862, 18.258], [1.601, 6.774, 19.145], [-0.16, 5.71, 16.358], [9.535, 6.53, 17.717], [1.196, 0.772, 15.826], [7.264, 7.517, 18.462], [0.533, 8.448, 13.358], [4.849, 3.364, 15.568], [6.015, 7.413, 15.919], [6.964, 6.901, 14.066], [0.448, 3.427, 13.265], [0.284, 8.378, 15.039], [8.797, 3.259, 16.506], [6.658, 9.668, 17.19], [7.286, 0.278, 14.76], [9.494, 5.215, 14.958], [3.926, 2.047, 14.197], [8.733, 2.246, 17.865]]}, "run_times": ["melt and quench of 2 cells with the learned potential PET-MAD, 64 runs (168 atoms): 2,076 to 5,942 s each on 4 vCPUs (AMD EPYC, Intel Xeon).", "r²SCAN relaxation, 127 runs (168 atoms): 163 to 1,431 s each on 16 vCPUs (AMD EPYC, Intel Xeon).", "HSE06 single point, 4 runs (168 atoms): 518 to 877 s each on 16 vCPUs (AMD EPYC, Intel Xeon)."]}